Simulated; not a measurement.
{"formula": "La10Sn3Bi3", "space_group": "P-62m", "property": "magnetic ground state among collinear orders", "method": {"name": "r²SCAN", "program": "dft", "known_error": "On metals with no moment on V to Ni or in an f shell in our tests, it told rightly whether a magnet has a net moment or is an antiferromagnet in 4 of 7, gave moments to 7 of 18 that have no magnetic order, and made weak magnets' moments several times too large. Its competing phases and elements may have used any of our builds. Put on one zero, their energies agreed within 0.13 meV per atom in nine of ten, but about one magnetic run in fifty ended in another state."}, "notes": ["The moments are spins alone, and a site's is that within a sphere whose radius is about 0.4 of its atom's shortest bond.", "A label such as La1 counts that element's sites, in the structure's order.", "The values with spin–orbit coupling rest on a further run, with no atom moved and the spins started along c. All the others leave it out.", "r²SCAN can give a metal moments that are too large, or that the real one lacks, and can choose the wrong order."], "caution": "Some of these results are doubtful; see the notes after them.", "structure": {"cell": {"a": 9.697, "c": 6.837}, "sites": [["La", "3f", 0.2576, 0, 0], ["La", "3g", 0.7414, 0, 0.5], ["La", "4h", "1/3", "2/3", 0.2446], ["Sn", "3f", 0.616, 0, 0], ["Bi", "3g", 0.3836, 0, 0.5]], "relaxed_in": "r²SCAN", "starting_structure": "a calculated one from the Alexandria database"}, "values": {"magnetic_order": "ferromagnetic", "kind_of_order_is_decided_in_this_method": true, "net_moment_μB_per_formula_unit": 6.41, "magnetisation_T": 0.13, "site_moments_μB": {"La1": 0.25, "La2": 0.19, "La3": 0.43, "Sn": -0.08, "Bi": -0.05}, "spin_polarisation_at_fermi_level_percent": -3, "with_spin_orbit": {"sizes_of_spin_moments_μB": {"La": {"from": 0.19, "to": 0.42}}, "net_spin_moment_μB_per_formula_unit": 6.33}, "without_it_on_the_same_k_points": {"sizes_of_spin_moments_μB": {"La": {"from": 0.18, "to": 0.41}}, "net_spin_moment_μB_per_formula_unit": 6.29}, "list_of_orders": [{"order": "parallel spins", "energy_meV_per_magnetic_atom": 0}, {"order": "parallel spins (0.3 μB on only 7/10 of the La)", "energy_meV_per_magnetic_atom": 10.7}, {"order": "spins opposed in all of the La3–La3 pairs at 3.49 Å (0.2 μB on only 1/5 of the La)", "energy_meV_per_magnetic_atom": 31}, {"order": "no moments", "energy_meV_per_magnetic_atom": 50}]}, "ground_state": {"method": "r²SCAN", "program": "dft", "energy_above_hull_meV_per_atom": 3}, "notes_on_the_results": {"notes": ["By their coarse meshes of k-points, the list's energies can be several meV off.", "The polarisation is averaged over about 0.1 eV, and is negative since it favours the minority spin.", "This is the lowest state found from eight collinear starts. The list's distances and energies, per magnetic atom, are from rougher runs with fewer k-points, on the structure relaxed from parallel spins. With the two compared states relaxed and with the full k-points, the best other state lies 27 meV per magnetic atom higher. The atoms that count as magnetic here are 7/10 of the La."]}}